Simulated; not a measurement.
{"formula": "Rb6SbO5Cl", "space_group": "F-43m", "property": "band gap", "method": {"name": "HSE06, without phonons or spin–orbit coupling, but for the values that name the coupling", "program": "dft", "known_error": "In our tests on 31 oxides and halides of Zn, Cd, Ga, In, Ge, Sn or Sb, HSE06's gap was nearly always narrower than the measured one, by 0.55 eV on average."}, "notes": ["The change that spin–orbit coupling makes to the gap is from HSE06 made self-consistent with it."], "structure": {"cell": {"a": 11.309}, "sites": [["Rb", "24f", 0.238, 0, 0], ["Sb", "4c", 0.25, 0.25, 0.25], ["O", "4a", 0, 0, 0], ["O", "16e", 0.3461, 0.3461, 0.3461], ["Cl", "4d", 0.75, 0.75, 0.75]], "relaxed_in": "r²SCAN+rVV10", "starting_structure": "a calculated one, made by putting other elements into a structure from the Materials Project or the Crystallography Open Database and relaxing it with the learned potential PET-OMat"}, "values": {"band_gap_eV": 2.43, "gap_type": "indirect", "valence_top_at": "L", "conduction_bottom_at": "Γ", "least_direct_gap_eV": 2.48, "least_direct_gap_at": "Γ", "band_gap_with_spin_orbit_eV": 2.43, "least_direct_gap_with_spin_orbit_eV": 2.47}, "ground_state": {"method": "r²SCAN+rVV10", "program": "dft", "energy_above_hull_meV_per_atom": 84, "band_gap_eV": 1.44, "band_gap_with_spin_orbit_eV": 1.44, "magnetic_order": "none"}, "run_times": {"this_property": ["HSE06 single point (13 atoms, 4×4×4 k-mesh): 35 s on 16 vCPUs (Intel Xeon).", "HSE06 single point with band energies (13 atoms, 16 k-points, bands at 1 k-point): 16 s on 16 vCPUs (Intel Xeon).", "HSE06+SOC single point with band energies (13 atoms, 16 k-points, bands at 1 k-point): 2.5 min on 16 vCPUs (Intel Xeon).", "Together these used 53 vCPU-minutes."]}}